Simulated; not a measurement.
{"formula": "AlP", "space_group": "F-43m", "property": "Pockels effect", "method": {"name": "r²SCAN perturbation theory for χ⁽²⁾, the Raman tensors, the Born charges and the vibrations at Γ, in a clamped cell at 0 K and at low optical frequency", "program": "The DFT code for χ⁽²⁾, the Raman tensors and the refractive indices, 0.2.0 for the vibrations, the Born charges and the clamped permittivity, and 0.2.0 for the crystal's structure, with our own scripts for combining those by Veithen, Gonze and Ghosez's formula", "known_error": "In our tests on ten bulk crystals with gaps over 1.5 eV in r²SCAN, a main entry was typically 16% from the measured one and 0.6 to 1.3 times it, but three or four times off against films of AlN and GaN, and other entries were rougher."}, "notes": ["r is in Voigt's notation, with x, y and z along a, b and c. Symmetry gives the entries that aren't listed, and all change sign in the inverted crystal.", "Each largest value is over all polarisations of the light and directions of the field. The field's sense, which isn't given, is the one that makes r positive, and its parts' signs follow that.", "A field E changes the refractive index n by −n³rE/2.", "A direction in square brackets is a lattice vector's.", "The remaining notes are on the crystal's structure and ground state.", "The gap in r²SCAN is typically 20 to 30% too narrow, by our tests."], "values": {"largest_r_pm_per_V": 0.92, "largest_n3r_pm_per_V": 18.4, "largest_n3r_over_the_permittivity_along_the_field_pm_per_V": 1.94, "of_the_largest_r": {"light_polarised": "along [111]", "field": "along [111]", "electrons_part_pm_per_V": 1.47, "ions_part_pm_per_V": -0.54, "clamped_permittivity_along_the_field": 9.49, "vibrations_that_give_most": [{"frequency_cm-1": 439, "part_pm_per_V": -0.54, "kinetic_energy": "53% on Al and 47% on P"}]}, "r_pm_per_V": {"r41": -0.8}, "electrons_parts_pm_per_V": {"r41": -1.27}, "ions_parts_pm_per_V": {"r41": 0.47}, "refractive_index": 2.714}, "measured": ["Measured: refractive index 2.99 (zinc-blende, at 500 nm).", "Measured: refractive index 3 (zincblende, at 500 nm).", "Measured: refractive index 3 (zincblende, 298 K)."], "structure": {"cell": {"a": 5.479}, "sites": [["Al", "4a", 0, 0, 0], ["P", "4c", 0.25, 0.25, 0.25]], "relaxed_in": "r²SCAN", "starting_structure": "a measured one from the Crystallography Open Database"}, "ground_state": {"method": "r²SCAN", "program": "dft", "energy_above_hull_meV_per_atom": 0, "magnetic_order": "none"}, "notes_on_the_results": {"notes": ["The electrons' response keeps r²SCAN's own gap, which is about 1.9 eV on its k-mesh, though a mesh can miss the band edges. The cell is clamped, as above its acoustic resonances, so the part that a piezoelectric strain adds is left out.", "The product n³r is largest for about the same light and field as r.", "The ratio of n³r to the clamped permittivity along the field is largest for about the same light and field as r.", "The structure was relaxed with older ones. The vibrations and the Born charges have the older ones too."]}, "run_times": {"this_property": ["r²SCAN DFPT Γ-point phonons, permittivity and Born charges with their ground state (2 atoms, 6×6×6 k-mesh, 6×6×6 k-mesh for the field's response in a reduced basis): 18 s on 4 vCPUs (Intel Xeon).", "r²SCAN DFPT Raman tensors and χ⁽²⁾ with their ground state (2 atoms, 4×4×4 k-mesh, further k-points of its own for the field's response): 7 s on 16 vCPUs (Intel Xeon).", "Together these used 3.1 vCPU-minutes."]}}